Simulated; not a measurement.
{"formula": "Tl4PaNp3O12", "space_group": "R-3", "property": "Bader charges", "method": {"name": "r²SCAN+U (U = 1 eV on Np), with Bader's analysis of the density", "program": "our DFT code", "known_error": "In our tests on over 100 crystals, our DFT code's and VASP's mean charges of an element differed by 0.01 e in the median, and by about 0.3 e at most, in perchlorates, where our DFT code's match a calculation with all the electrons."}, "notes": ["Sites are numbered by element in the order of the structure's list, and are given only where an element's atoms differ by 0.05 e or more.", "A Bader charge is not an oxidation state: in a salt it's usually smaller, and in an alloy it also counts how the atoms share the space.", "Our own script averages the atoms' charges, and gives any maximum of the density on a bond between two like atoms of a non-metal or metalloid to those atoms.", "The values leave out spin–orbit coupling.", "The remaining notes are on the crystal's structure and ground state.", "The crystal's structure is within 0.1 Å of space group Im-3.", "Few compounds of Pa have been made, so a missing competing phase is likelier than usual.", "The ground state's moments on neptunium are the spins alone, without the orbital moments that spin–orbit coupling brings. The real moments on neptunium, and their order, may be quite different, or they may vanish.", "An order of f orbitals can distort a crystal far more here than it really does.", "With spin–orbit coupling a gap in r²SCAN+U is usually too narrow, so it needn't be nearer the real one than the gap without.", "r²SCAN+U can choose the wrong magnetic order, or give one to a crystal that really has none."], "structure": {"cell": {"a": 12.294, "c": 7.557}, "sites": [["Tl", "3a", 0, 0, 0], ["Tl", "9e", 0.5, 0, 0], ["Pa", "3b", 0, 0, 0.5], ["Np", "9d", 0.5, 0, 0.5], ["O", "18f", 0.0133, 0.257, 0.9878], ["O", "18f", 0.0822, 0.9145, 0.6663]], "relaxed_in": "r²SCAN+U (U = 1 eV on Np)", "starting_structure": "a calculated one from the Alexandria database"}, "values": {"mean_charges_e": {"Tl": 0.75, "Pa": 2.97, "Np": 2.71, "O": -1.18}, "charges_of_unlike_sites_e": {"O1": -1.14, "O2": -1.21}, "mean_basin_volumes_Å3": {"Tl": 25.5, "Pa": 15.4, "Np": 15.1, "O": 13.9}}, "ground_state": {"method": "r²SCAN+U", "program": "our DFT code", "energy_above_hull_meV_per_atom": 31, "magnetic_order": "ferromagnetic"}, "notes_on_the_results": {"notes": ["The remaining notes are on the crystal's structure and ground state.", "The crystal's relaxation began in space group Im-3m with 20 atoms in the primitive cell, and didn't keep that symmetry."]}, "run_times": {"this_property": ["Our DFT code, r²SCAN+U single point with Bader charges (20 atoms, 256 k-points, spin-polarised): 71 s on 16 vCPUs (Intel Xeon)."]}}